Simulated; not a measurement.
{"material": "amorphous Sc₀.₉Sr₀.₁O₁.₄₅ on GaN", "family": "amorphous insulators on GaN and silicon carbide", "design": {"channel": "GaN", "host": "Sc", "guest": "Sr", "share": 0.1, "nitrogen": 0}, "what": "one periodic stack of amorphous Sc₀.₉Sr₀.₁O₁.₄₅ and GaN(0001), with two interfaces", "formula": "Ga120Sc42Sr5H18N120O77", "method": "Quenched from the melt with the learned potential PET-MAD, and partly relaxed in r²SCAN with the channel's inner planes held. The barriers use this stack's line-up, HSE06 edges for the channel, and dielectric-dependent PBE0 edges for the vibrating glass. The channel is two mirrored halves, whose backs are capped with hydrogen and face each other across a gap.", "check_against_measurements": {"summary": "Barriers for holes were compared with 18 photoemission values from three groups, mostly of simple oxides on GaN. A change of insulator within one group's values was 0.63 eV off, against 1.03 eV for predicting no change, but among the metal oxides alone it was hardly better than predicting no change. Barriers for electrons failed the same check (1.6 eV off, no better than no change), and oxynitrides, the interface's own dipole and the other properties are unchecked.", "properties": {"barrier for holes": {"bar": "missed, with an error in a change of 0.63 eV, where 0.5 was allowed and predicting no change gives 1.03", "least_change_taken_as_resolved": "0.65 eV"}}, "failed": {"barrier for electrons": "an error in a change of 1.63 eV, against a bar of 0.50 and 1.60 for predicting no change"}}, "known_limit": "Against 12 measured cases on GaN and SiC, ten of this method's conduction edges were within about 0.8 eV, as often high as low. MgO's was about 3 eV too low, and that of an oxide of Al and Ti 1.5 eV too high. So a change in the barrier for electrons between insulators was no better than predicting none.", "caveats": ["By our own rule, a cell is partly crystallised if its cations' strongest Bragg peak is over half a perfect crystal's. Glassy ones have 0.15 to 0.4 of it, and some lie between.", "The hybrid's gaps of these glasses can miss those of real films by about 2 eV either way. Silica's is 9.9 eV against a measured 8.9 (Afanas'ev and Stesmans, 2000), and MgO's barriers on GaN are 2.3 eV for holes and 0.1 for electrons, against a measured 1.2 and 2.8 (Supardan and colleagues, 2019)."], "quench_ps": 13.8, "partly_crystallised": false, "strongest_bragg_peak_of_the_cations": 0.414, "barriers_ev": {"electrons": 1.612, "holes": 1.146}, "r2scan_gap_at_one_k_point_ev": 2.171, "largest_force_left_ev_angstrom": 0.06, "structure_from_learned_potential": {"lattice_angstrom": [[9.567, 5.524, 0.0], [-9.567, 5.524, 0.0], [0.0, 0.0, 46.95]], "sites_fractional": [["Ga", 0.9996, 0.4962, 0.5975], ["Ga", 0.1672, 0.8303, 0.5965], ["Ga", 0.0008, 0.997, 0.5972], ["Ga", 0.1676, 0.3301, 0.5981], ["Ga", 0.3328, 0.662, 0.5959], ["Ga", 0.3346, 0.1647, 0.5974], ["Ga", 0.5002, 0.4959, 0.598], ["Ga", 0.6685, 0.8321, 0.5968], ["Ga", 0.5, 0.9964, 0.596], ["Ga", 0.6676, 0.3314, 0.5967], ["Ga", 0.8344, 0.6629, 0.5978], ["Ga", 0.835, 0.1634, 0.597], ["N", 0.1657, 0.6625, 0.5835], ["N", 0.3335, 0.9981, 0.5834], ["N", 0.1678, 0.1643, 0.5841], ["N", 0.3336, 0.4957, 0.5837], ["N", 0.4995, 0.8294, 0.5832], ["N", 0.5008, 0.3302, 0.5836], ["N", 0.6672, 0.6632, 0.5846], ["N", 0.8357, 0.9984, 0.5833], ["N", 0.6681, 0.1643, 0.5838], ["N", 0.8343, 0.4967, 0.5836], ["N", 0.0003, 0.8307, 0.5837], ["N", 0.0016, 0.331, 0.5841], ["Ga", 0.1663, 0.666, 0.5421], ["Ga", 0.3333, 0.0, 0.542], ["Ga", 0.1668, 0.1665, 0.5424], ["Ga", 0.3334, 0.499, 0.5423], ["Ga", 0.5, 0.8329, 0.5419], ["Ga", 0.5, 0.333, 0.5422], ["Ga", 0.6667, 0.666, 0.5426], ["Ga", 0.8338, 1.0, 0.5421], ["Ga", 0.6671, 0.1666, 0.5422], ["Ga", 0.8337, 0.4998, 0.5422], ["Ga", 0.9998, 0.833, 0.5423], ["Ga", 0.0005, 0.3332, 0.5424], ["N", 0.0, 0.5, 0.5287], ["N", 0.1667, 0.8333, 0.5287], ["N", 0.0, 0.0, 0.5287], ["N", 0.1667, 0.3333, 0.5287], ["N", 0.3333, 0.6667, 0.5287], ["N", 0.3333, 0.1667, 0.5287], ["N", 0.5, 0.5, 0.5287], ["N", 0.6667, 0.8333, 0.5287], ["N", 0.5, 0.0, 0.5287], ["N", 0.6667, 0.3333, 0.5287], ["N", 0.8333, 0.6667, 0.5287], ["N", 0.8333, 0.1667, 0.5287], ["Ga", 0.0, 0.5, 0.487], ["Ga", 0.1667, 0.8333, 0.487], ["Ga", 0.0, 0.0, 0.487], ["Ga", 0.1667, 0.3333, 0.487], ["Ga", 0.3333, 0.6667, 0.487], ["Ga", 0.3333, 0.1667, 0.487], ["Ga", 0.5, 0.5, 0.487], ["Ga", 0.6667, 0.8333, 0.487], ["Ga", 0.5, 0.0, 0.487], ["Ga", 0.6667, 0.3333, 0.487], ["Ga", 0.8333, 0.6667, 0.487], ["Ga", 0.8333, 0.1667, 0.487], ["N", 0.1667, 0.6667, 0.4733], ["N", 0.3333, 1.0, 0.4733], ["N", 0.1667, 0.1667, 0.4733], ["N", 0.3333, 0.5, 0.4733], ["N", 0.5, 0.8333, 0.4733], ["N", 0.5, 0.3333, 0.4733], ["N", 0.6667, 0.6667, 0.4733], ["N", 0.8333, 1.0, 0.4733], ["N", 0.6667, 0.1667, 0.4733], ["N", 0.8333, 0.5, 0.4733], ["N", 0.0, 0.8333, 0.4733], ["N", 1.0, 0.3333, 0.4733], ["Ga", 0.1667, 0.6667, 0.4317], ["Ga", 0.3333, 1.0, 0.4317], ["Ga", 0.1667, 0.1667, 0.4317], ["Ga", 0.3333, 0.5, 0.4317], ["Ga", 0.5, 0.8333, 0.4317], ["Ga", 0.5, 0.3333, 0.4317], ["Ga", 0.6667, 0.6667, 0.4317], ["Ga", 0.8333, 1.0, 0.4317], ["Ga", 0.6667, 0.1667, 0.4317], ["Ga", 0.8333, 0.5, 0.4317], ["Ga", 0.0, 0.8333, 0.4317], ["Ga", 1.0, 0.3333, 0.4317], ["N", 0.0, 0.5, 0.418], ["N", 0.1667, 0.8333, 0.418], ["N", 0.0, 0.0, 0.418], ["N", 0.1667, 0.3333, 0.418], ["N", 0.3333, 0.6667, 0.418], ["N", 0.3333, 0.1667, 0.418], ["N", 0.5, 0.5, 0.418], ["N", 0.6667, 0.8333, 0.418], ["N", 0.5, 0.0, 0.418], ["N", 0.6667, 0.3333, 0.418], ["N", 0.8333, 0.6667, 0.418], ["N", 0.8333, 0.1667, 0.418], ["Ga", 0.0, 0.5, 0.3763], ["Ga", 0.1667, 0.8333, 0.3763], ["Ga", 0.0, 0.0, 0.3763], ["Ga", 0.1667, 0.3333, 0.3763], ["Ga", 0.3333, 0.6667, 0.3763], ["Ga", 0.3333, 0.1667, 0.3763], ["Ga", 0.5, 0.5, 0.3763], ["Ga", 0.6667, 0.8333, 0.3763], ["Ga", 0.5, 0.0, 0.3763], ["Ga", 0.6667, 0.3333, 0.3763], ["Ga", 0.8333, 0.6667, 0.3763], ["Ga", 0.8333, 0.1667, 0.3763], ["N", 0.1667, 0.6667, 0.3627], ["N", 0.3333, 1.0, 0.3627], ["N", 0.1667, 0.1667, 0.3627], ["N", 0.3333, 0.5, 0.3627], ["N", 0.5, 0.8333, 0.3627], ["N", 0.5, 0.3333, 0.3627], ["N", 0.6667, 0.6667, 0.3627], ["N", 0.8333, 1.0, 0.3627], ["N", 0.6667, 0.1667, 0.3627], ["N", 0.8333, 0.5, 0.3627], ["N", 0.0, 0.8333, 0.3627], ["N", 1.0, 0.3333, 0.3627], ["H", 0.3333, 1.0, 0.341], ["H", 0.1667, 0.1667, 0.341], ["H", 0.3333, 0.5, 0.341], ["H", 0.5, 0.8333, 0.341], ["H", 0.6667, 0.6667, 0.341], ["H", 0.6667, 0.1667, 0.341], ["H", 0.8333, 0.5, 0.341], ["H", 0.0, 0.8333, 0.341], ["H", 1.0, 0.3333, 0.341], ["Ga", 0.0026, 0.5061, 0.9993], ["Ga", 0.1767, 0.8394, 0.998], ["Ga", 0.0013, 0.002, 0.0003], ["Ga", 0.1673, 0.3351, 0.9992], ["Ga", 0.335, 0.6688, 0.007], ["Ga", 0.3347, 0.1693, 0.9978], ["Ga", 0.5029, 0.5031, 0.9978], ["Ga", 0.6696, 0.837, 0.9989], ["Ga", 0.5039, 0.0061, 0.9973], ["Ga", 0.6662, 0.3355, 0.0009], ["Ga", 0.833, 0.6691, 0.0027], ["Ga", 0.8334, 0.1723, 0.9993], ["N", 0.1701, 0.6719, 0.014], ["N", 0.34, 0.0058, 0.013], ["N", 0.1692, 0.1691, 0.0134], ["N", 0.3354, 0.5012, 0.0131], ["N", 0.5022, 0.8387, 0.0125], ["N", 0.4993, 0.337, 0.0129], ["N", 0.6643, 0.6699, 0.014], ["N", 0.8331, 0.0036, 0.0132], ["N", 0.6664, 0.1678, 0.0134], ["N", 0.8337, 0.5015, 0.0146], ["N", 0.0063, 0.836, 0.0129], ["N", 0.0018, 0.3383, 0.0131], ["Ga", 0.1651, 0.6675, 0.0559], ["Ga", 0.3346, 0.0012, 0.0545], ["Ga", 0.1676, 0.1668, 0.0548], ["Ga", 0.3337, 0.498, 0.0556], ["Ga", 0.5024, 0.8365, 0.0555], ["Ga", 0.4995, 0.3334, 0.0547], ["Ga", 0.6656, 0.6667, 0.0553], ["Ga", 0.8336, 0.0007, 0.0549], ["Ga", 0.6666, 0.1666, 0.055], ["Ga", 0.8332, 0.4996, 0.0556], ["Ga", 0.0017, 0.8343, 0.0549], ["Ga", 0.0001, 0.3338, 0.0548], ["N", 0.0, 0.5, 0.069], ["N", 0.1667, 0.8333, 0.069], ["N", 0.0, 0.0, 0.069], ["N", 0.1667, 0.3333, 0.069], ["N", 0.3333, 0.6667, 0.069], ["N", 0.3333, 0.1667, 0.069], ["N", 0.5, 0.5, 0.069], ["N", 0.6667, 0.8333, 0.069], ["N", 0.5, 0.0, 0.069], ["N", 0.6667, 0.3333, 0.069], ["N", 0.8333, 0.6667, 0.069], ["N", 0.8333, 0.1667, 0.069], ["Ga", 0.0, 0.5, 0.1106], ["Ga", 0.1667, 0.8333, 0.1106], ["Ga", 0.0, 0.0, 0.1106], ["Ga", 0.1667, 0.3333, 0.1106], ["Ga", 0.3333, 0.6667, 0.1106], ["Ga", 0.3333, 0.1667, 0.1106], ["Ga", 0.5, 0.5, 0.1106], ["Ga", 0.6667, 0.8333, 0.1106], ["Ga", 0.5, 0.0, 0.1106], ["Ga", 0.6667, 0.3333, 0.1106], ["Ga", 0.8333, 0.6667, 0.1106], ["Ga", 0.8333, 0.1667, 0.1106], ["N", 0.1667, 0.6667, 0.1243], ["N", 0.3333, 1.0, 0.1243], ["N", 0.1667, 0.1667, 0.1243], ["N", 0.3333, 0.5, 0.1243], ["N", 0.5, 0.8333, 0.1243], ["N", 0.5, 0.3333, 0.1243], ["N", 0.6667, 0.6667, 0.1243], ["N", 0.8333, 1.0, 0.1243], ["N", 0.6667, 0.1667, 0.1243], ["N", 0.8333, 0.5, 0.1243], ["N", 0.0, 0.8333, 0.1243], ["N", 1.0, 0.3333, 0.1243], ["Ga", 0.1667, 0.6667, 0.166], ["Ga", 0.3333, 1.0, 0.166], ["Ga", 0.1667, 0.1667, 0.166], ["Ga", 0.3333, 0.5, 0.166], ["Ga", 0.5, 0.8333, 0.166], ["Ga", 0.5, 0.3333, 0.166], ["Ga", 0.6667, 0.6667, 0.166], ["Ga", 0.8333, 1.0, 0.166], ["Ga", 0.6667, 0.1667, 0.166], ["Ga", 0.8333, 0.5, 0.166], ["Ga", 0.0, 0.8333, 0.166], ["Ga", 1.0, 0.3333, 0.166], ["N", 0.0, 0.5, 0.1796], ["N", 0.1667, 0.8333, 0.1796], ["N", 0.0, 0.0, 0.1796], ["N", 0.1667, 0.3333, 0.1796], ["N", 0.3333, 0.6667, 0.1796], ["N", 0.3333, 0.1667, 0.1796], ["N", 0.5, 0.5, 0.1796], ["N", 0.6667, 0.8333, 0.1796], ["N", 0.5, 0.0, 0.1796], ["N", 0.6667, 0.3333, 0.1796], ["N", 0.8333, 0.6667, 0.1796], ["N", 0.8333, 0.1667, 0.1796], ["Ga", 0.0, 0.5, 0.2213], ["Ga", 0.1667, 0.8333, 0.2213], ["Ga", 0.0, 0.0, 0.2213], ["Ga", 0.1667, 0.3333, 0.2213], ["Ga", 0.3333, 0.6667, 0.2213], ["Ga", 0.3333, 0.1667, 0.2213], ["Ga", 0.5, 0.5, 0.2213], ["Ga", 0.6667, 0.8333, 0.2213], ["Ga", 0.5, 0.0, 0.2213], ["Ga", 0.6667, 0.3333, 0.2213], ["Ga", 0.8333, 0.6667, 0.2213], ["Ga", 0.8333, 0.1667, 0.2213], ["N", 0.1667, 0.6667, 0.2349], ["N", 0.3333, 1.0, 0.2349], ["N", 0.1667, 0.1667, 0.2349], ["N", 0.3333, 0.5, 0.2349], ["N", 0.5, 0.8333, 0.2349], ["N", 0.5, 0.3333, 0.2349], ["N", 0.6667, 0.6667, 0.2349], ["N", 0.8333, 1.0, 0.2349], ["N", 0.6667, 0.1667, 0.2349], ["N", 0.8333, 0.5, 0.2349], ["N", 0.0, 0.8333, 0.2349], ["N", 1.0, 0.3333, 0.2349], ["H", 0.3333, 1.0, 0.2566], ["H", 0.1667, 0.1667, 0.2566], ["H", 0.3333, 0.5, 0.2566], ["H", 0.5, 0.8333, 0.2566], ["H", 0.6667, 0.6667, 0.2566], ["H", 0.6667, 0.1667, 0.2566], ["H", 0.8333, 0.5, 0.2566], ["H", 0.0, 0.8333, 0.2566], ["H", 1.0, 0.3333, 0.2566], ["O", 0.853, 0.6541, 0.6364], ["Sc", 0.1689, 0.6569, 0.6595], ["Sr", 0.3355, 0.3319, 0.9269], ["O", 0.8722, 0.6055, 0.84], ["O", 0.8338, 0.1815, 0.9595], ["Sc", 0.4405, 0.7924, 0.8256], ["Sc", 0.0693, 0.1842, 0.7822], ["O", 0.7925, 0.6264, 0.9104], ["O", 0.7, 0.0624, 0.9057], ["O", 0.3456, 0.1688, 0.9586], ["Sc", 0.6195, 0.6774, 0.8674], ["Sc", 0.504, 0.2725, 0.8698], ["Sr", 0.4994, 0.5472, 0.7836], ["O", 0.7038, 0.3444, 0.8564], ["O", 0.329, 0.6427, 0.7916], ["Sc", 0.9224, 0.7897, 0.8184], ["Sc", 0.3394, 0.4897, 0.6621], ["O", 0.4979, 0.9946, 0.6355], ["Sc", 0.9976, 0.1681, 0.9443], ["O", 0.2741, 0.7858, 0.8424], ["Sc", 0.8372, 0.5085, 0.9448], ["O", 0.5113, 0.1555, 0.6833], ["O", 0.1097, 0.9122, 0.8483], ["O", 0.3289, 0.6523, 0.6358], ["O", 0.306, 0.085, 0.7887], ["O", 0.0186, 0.6699, 0.6826], ["O", 0.164, 0.3222, 0.6379], ["O", 0.1646, 0.4856, 0.6848], ["O", 0.1547, 0.1392, 0.7478], ["O", 0.0211, 0.7968, 0.7401], ["Sc", 0.2201, 0.8484, 0.8804], ["O", 0.1063, 0.4726, 0.8412], ["O", 0.3333, 0.1579, 0.6374], ["O", 0.962, 0.4843, 0.7958], ["O", 0.5191, 0.4021, 0.8198], ["O", 0.4073, 0.8887, 0.9013], ["O", 0.9893, 0.0036, 0.9612], ["Sc", 0.8357, 0.5252, 0.8814], ["O", 0.5943, 0.7436, 0.9051], ["Sc", 0.5262, 0.9757, 0.717], ["Sc", 0.1875, 0.4859, 0.7293], ["O", 0.1696, 0.9777, 0.6828], ["O", 0.2142, 0.8657, 0.9596], ["O", 0.1649, 0.3262, 0.9603], ["Sc", 0.987, 0.821, 0.6616], ["O", 0.7875, 0.6197, 0.7869], ["Sc", 0.5545, 0.0365, 0.8755], ["O", 0.5241, 0.1821, 0.9058], ["O", 0.8409, 0.8346, 0.6831], ["O", 0.878, 0.1539, 0.7943], ["Sc", 0.8358, 0.4995, 0.6631], ["Sc", 0.1138, 0.0795, 0.8737], ["O", 0.9856, 0.9722, 0.7936], ["Sc", 0.9954, 0.3191, 0.6635], ["Sc", 0.6777, 0.322, 0.7189], ["Sc", 0.1464, 0.4668, 0.8002], ["O", 0.4205, 0.0717, 0.8524], ["O", 0.0087, 0.5523, 0.9622], ["Sc", 0.1249, 0.9583, 0.7675], ["O", 0.2962, 0.2413, 0.8657], ["Sc", 0.7159, 0.4356, 0.8166], ["O", 0.9989, 0.1571, 0.681], ["O", 0.0542, 0.6547, 0.8805], ["Sc", 0.6682, 0.159, 0.6587], ["Sc", 0.5026, 0.8155, 0.6586], ["O", 0.65, 0.1462, 0.7404], ["Sc", 0.8398, 0.2928, 0.7722], ["Sc", 0.2815, 0.9613, 0.8213], ["Sc", 0.3683, 0.4092, 0.841], ["Sc", 0.3306, 0.2812, 0.729], ["Sc", 0.3517, 0.7905, 0.7631], ["O", 0.8218, 0.3212, 0.6824], ["O", 0.3579, 0.4686, 0.7378], ["O", 0.0736, 0.1879, 0.9054], ["Sc", 0.3569, 0.0255, 0.936], ["O", 0.6702, 0.852, 0.6352], ["O", 0.6188, 0.952, 0.8434], ["O", 0.5089, 0.818, 0.7389], ["O", 0.6677, 0.3315, 0.6366], ["Sr", 0.6534, 0.6716, 0.7109], ["O", 0.0023, 0.4908, 0.6376], ["Sc", 0.3357, 0.9942, 0.66], ["O", 0.6517, 0.9875, 0.6823], ["O", 0.0641, 0.3546, 0.7598], ["Sr", 0.9604, 0.293, 0.8772], ["O", 0.3421, 0.9497, 0.7385], ["O", 0.6678, 0.267, 0.7924], ["O", 0.8354, 0.3853, 0.9108], ["O", 0.4788, 0.4663, 0.6366], ["O", 0.7688, 0.8044, 0.8374], ["O", 0.6809, 0.3395, 0.9616], ["O", 0.812, 0.6647, 0.9638], ["O", 0.3314, 0.3125, 0.6848], ["Sc", 0.0688, 0.6287, 0.8368], ["Sr", 0.0122, 0.8338, 0.9366], ["Sc", 0.1592, 0.1497, 0.6634], ["O", 0.5018, 0.5122, 0.9583], ["Sc", 0.4934, 0.1327, 0.7717], ["O", 0.8358, 0.164, 0.6367], ["O", 0.0003, 0.9911, 0.637], ["O", 0.4344, 0.9324, 0.7952], ["O", 0.0959, 0.7843, 0.7965], ["O", 0.5294, 0.4731, 0.8762], ["Sc", 0.6932, 0.2063, 0.9337], ["Sc", 0.8279, 0.9838, 0.6635], ["Sc", 0.5696, 0.8886, 0.9278], ["O", 0.1978, 0.9861, 0.9044], ["O", 0.2317, 0.3438, 0.8048], ["O", 0.4827, 0.6568, 0.6809], ["O", 0.667, 0.4624, 0.6885], ["O", 0.4655, 0.6281, 0.8385], ["O", 0.6507, 0.8247, 0.9595], ["Sc", 0.9479, 0.6192, 0.7661], ["O", 0.1741, 0.8254, 0.6359], ["O", 0.9699, 0.1067, 0.8512], ["Sc", 0.815, 0.0042, 0.8265], ["O", 0.841, 0.4403, 0.7425], ["Sc", 0.5053, 0.3306, 0.6617], ["Sc", 0.1671, 0.8104, 0.7145], ["Sc", 0.6587, 0.6654, 0.939], ["O", 0.1762, 0.6555, 0.7387], ["O", 0.3326, 0.8298, 0.6827], ["O", 0.5245, 0.016, 0.9564], ["O", 0.5039, 0.2906, 0.7424]]}, "structure_after_r2scan": {"lattice_angstrom": [[9.567, 5.524, 0.0], [-9.567, 5.524, 0.0], [0.0, 0.0, 46.95]], "sites_fractional": [["Ga", 0.9979, 0.4959, 0.5976], ["Ga", 0.166, 0.8303, 0.5972], ["Ga", 0.9991, 0.9957, 0.5973], ["Ga", 0.1666, 0.3302, 0.5978], ["Ga", 0.3319, 0.6615, 0.5961], ["Ga", 0.334, 0.1639, 0.5975], ["Ga", 0.4991, 0.4957, 0.5982], ["Ga", 0.6677, 0.8314, 0.5971], ["Ga", 0.4985, 0.9959, 0.5966], ["Ga", 0.6666, 0.3314, 0.5971], ["Ga", 0.8338, 0.6629, 0.5988], ["Ga", 0.8335, 0.1626, 0.597], ["N", 0.1649, 0.6627, 0.5839], ["N", 0.3323, 0.9971, 0.5837], ["N", 0.1666, 0.1635, 0.5843], ["N", 0.3329, 0.4957, 0.5837], ["N", 0.4989, 0.8294, 0.5835], ["N", 0.4999, 0.3301, 0.5838], ["N", 0.6668, 0.6628, 0.5848], ["N", 0.8346, 0.9979, 0.5835], ["N", 0.6665, 0.164, 0.584], ["N", 0.833, 0.497, 0.5839], ["N", 0.9992, 0.8297, 0.584], ["N", 0.0001, 0.3307, 0.5841], ["Ga", 0.1662, 0.6662, 0.5423], ["Ga", 0.3331, 0.9998, 0.5422], ["Ga", 0.1667, 0.1664, 0.5426], ["Ga", 0.3334, 0.4992, 0.5423], ["Ga", 0.5, 0.833, 0.5421], ["Ga", 0.5, 0.333, 0.5424], ["Ga", 0.6669, 0.6659, 0.5429], ["Ga", 0.8337, 0.9999, 0.5422], ["Ga", 0.6668, 0.1666, 0.5423], ["Ga", 0.8334, 0.5, 0.5425], ["Ga", 0.9996, 0.8327, 0.5425], ["Ga", 0.0003, 0.3333, 0.5425], ["N", 0.0, 0.5, 0.5287], ["N", 0.1667, 0.8333, 0.5287], ["N", 0.0, 0.0, 0.5287], ["N", 0.1667, 0.3333, 0.5287], ["N", 0.3333, 0.6667, 0.5287], ["N", 0.3333, 0.1667, 0.5287], ["N", 0.5, 0.5, 0.5287], ["N", 0.6667, 0.8333, 0.5287], ["N", 0.5, 0.0, 0.5287], ["N", 0.6667, 0.3333, 0.5287], ["N", 0.8333, 0.6667, 0.5287], ["N", 0.8333, 0.1667, 0.5287], ["Ga", 0.0, 0.5, 0.487], ["Ga", 0.1667, 0.8333, 0.487], ["Ga", 0.0, 0.0, 0.487], ["Ga", 0.1667, 0.3333, 0.487], ["Ga", 0.3333, 0.6667, 0.487], ["Ga", 0.3333, 0.1667, 0.487], ["Ga", 0.5, 0.5, 0.487], ["Ga", 0.6667, 0.8333, 0.487], ["Ga", 0.5, 0.0, 0.487], ["Ga", 0.6667, 0.3333, 0.487], ["Ga", 0.8333, 0.6667, 0.487], ["Ga", 0.8333, 0.1667, 0.487], ["N", 0.1667, 0.6667, 0.4733], ["N", 0.3333, 1.0, 0.4733], ["N", 0.1667, 0.1667, 0.4733], ["N", 0.3333, 0.5, 0.4733], ["N", 0.5, 0.8333, 0.4733], ["N", 0.5, 0.3333, 0.4733], ["N", 0.6667, 0.6667, 0.4733], ["N", 0.8333, 1.0, 0.4733], ["N", 0.6667, 0.1667, 0.4733], ["N", 0.8333, 0.5, 0.4733], ["N", 0.0, 0.8333, 0.4733], ["N", 1.0, 0.3333, 0.4733], ["Ga", 0.1667, 0.6667, 0.4317], ["Ga", 0.3333, 1.0, 0.4317], ["Ga", 0.1667, 0.1667, 0.4317], ["Ga", 0.3333, 0.5, 0.4317], ["Ga", 0.5, 0.8333, 0.4317], ["Ga", 0.5, 0.3333, 0.4317], ["Ga", 0.6667, 0.6667, 0.4317], ["Ga", 0.8333, 1.0, 0.4317], ["Ga", 0.6667, 0.1667, 0.4317], ["Ga", 0.8333, 0.5, 0.4317], ["Ga", 0.0, 0.8333, 0.4317], ["Ga", 1.0, 0.3333, 0.4317], ["N", 0.0, 0.5, 0.418], ["N", 0.1667, 0.8333, 0.418], ["N", 0.0, 0.0, 0.418], ["N", 0.1667, 0.3333, 0.418], ["N", 0.3333, 0.6667, 0.418], ["N", 0.3333, 0.1667, 0.418], ["N", 0.5, 0.5, 0.418], ["N", 0.6667, 0.8333, 0.418], ["N", 0.5, 0.0, 0.418], ["N", 0.6667, 0.3333, 0.418], ["N", 0.8333, 0.6667, 0.418], ["N", 0.8333, 0.1667, 0.418], ["Ga", 0.0, 0.5, 0.3763], ["Ga", 0.1667, 0.8333, 0.3763], ["Ga", 0.0, 0.0, 0.3763], ["Ga", 0.1667, 0.3333, 0.3763], ["Ga", 0.3333, 0.6667, 0.3763], ["Ga", 0.3333, 0.1667, 0.3763], ["Ga", 0.5, 0.5, 0.3763], ["Ga", 0.6667, 0.8333, 0.3763], ["Ga", 0.5, 0.0, 0.3763], ["Ga", 0.6667, 0.3333, 0.3763], ["Ga", 0.8333, 0.6667, 0.3763], ["Ga", 0.8333, 0.1667, 0.3763], ["N", 0.1667, 0.6667, 0.3627], ["N", 0.3333, 1.0, 0.3627], ["N", 0.1667, 0.1667, 0.3627], ["N", 0.3333, 0.5, 0.3627], ["N", 0.5, 0.8333, 0.3627], ["N", 0.5, 0.3333, 0.3627], ["N", 0.6667, 0.6667, 0.3627], ["N", 0.8333, 1.0, 0.3627], ["N", 0.6667, 0.1667, 0.3627], ["N", 0.8333, 0.5, 0.3627], ["N", 0.0, 0.8333, 0.3627], ["N", 1.0, 0.3333, 0.3627], ["H", 0.3333, 1.0, 0.341], ["H", 0.1667, 0.1667, 0.341], ["H", 0.3333, 0.5, 0.341], ["H", 0.5, 0.8333, 0.341], ["H", 0.6667, 0.6667, 0.341], ["H", 0.6667, 0.1667, 0.341], ["H", 0.8333, 0.5, 0.341], ["H", 0.0, 0.8333, 0.341], ["H", 1.0, 0.3333, 0.341], ["Ga", 0.0026, 0.5045, 0.9998], ["Ga", 0.1736, 0.8392, 0.998], ["Ga", 0.0001, 0.0048, 0.0013], ["Ga", 0.1671, 0.3352, 0.9995], ["Ga", 0.334, 0.6693, 0.0068], ["Ga", 0.3343, 0.1688, 0.9981], ["Ga", 0.5026, 0.5033, 0.9984], ["Ga", 0.669, 0.8374, 0.9988], ["Ga", 0.5025, 0.0061, 0.9973], ["Ga", 0.6672, 0.3381, 0.0006], ["Ga", 0.8331, 0.6698, 0.0033], ["Ga", 0.8305, 0.172, 0.9994], ["N", 0.1693, 0.6724, 0.0142], ["N", 0.3385, 0.0047, 0.013], ["N", 0.17, 0.1704, 0.0138], ["N", 0.3349, 0.5021, 0.0133], ["N", 0.5017, 0.839, 0.0125], ["N", 0.4994, 0.337, 0.0131], ["N", 0.664, 0.6706, 0.0143], ["N", 0.8306, 0.004, 0.0137], ["N", 0.6645, 0.1689, 0.0134], ["N", 0.8347, 0.5024, 0.0149], ["N", 0.0055, 0.8383, 0.0134], ["N", 0.0008, 0.3364, 0.0135], ["Ga", 0.165, 0.6676, 0.0558], ["Ga", 0.3345, 0.0011, 0.0543], ["Ga", 0.1679, 0.1671, 0.055], ["Ga", 0.3336, 0.4982, 0.0556], ["Ga", 0.5024, 0.8366, 0.0553], ["Ga", 0.4996, 0.3334, 0.0546], ["Ga", 0.6655, 0.667, 0.0553], ["Ga", 0.8329, 0.0007, 0.055], ["Ga", 0.6663, 0.1668, 0.0548], ["Ga", 0.8332, 0.4996, 0.0556], ["Ga", 0.0017, 0.8346, 0.055], ["Ga", 0.9998, 0.3334, 0.0548], ["N", 0.0, 0.5, 0.069], ["N", 0.1667, 0.8333, 0.069], ["N", 0.0, 0.0, 0.069], ["N", 0.1667, 0.3333, 0.069], ["N", 0.3333, 0.6667, 0.069], ["N", 0.3333, 0.1667, 0.069], ["N", 0.5, 0.5, 0.069], ["N", 0.6667, 0.8333, 0.069], ["N", 0.5, 0.0, 0.069], ["N", 0.6667, 0.3333, 0.069], ["N", 0.8333, 0.6667, 0.069], ["N", 0.8333, 0.1667, 0.069], ["Ga", 0.0, 0.5, 0.1106], ["Ga", 0.1667, 0.8333, 0.1106], ["Ga", 0.0, 0.0, 0.1106], ["Ga", 0.1667, 0.3333, 0.1106], ["Ga", 0.3333, 0.6667, 0.1106], ["Ga", 0.3333, 0.1667, 0.1106], ["Ga", 0.5, 0.5, 0.1106], ["Ga", 0.6667, 0.8333, 0.1106], ["Ga", 0.5, 0.0, 0.1106], ["Ga", 0.6667, 0.3333, 0.1106], ["Ga", 0.8333, 0.6667, 0.1106], ["Ga", 0.8333, 0.1667, 0.1106], ["N", 0.1667, 0.6667, 0.1243], ["N", 0.3333, 1.0, 0.1243], ["N", 0.1667, 0.1667, 0.1243], ["N", 0.3333, 0.5, 0.1243], ["N", 0.5, 0.8333, 0.1243], ["N", 0.5, 0.3333, 0.1243], ["N", 0.6667, 0.6667, 0.1243], ["N", 0.8333, 1.0, 0.1243], ["N", 0.6667, 0.1667, 0.1243], ["N", 0.8333, 0.5, 0.1243], ["N", 0.0, 0.8333, 0.1243], ["N", 1.0, 0.3333, 0.1243], ["Ga", 0.1667, 0.6667, 0.166], ["Ga", 0.3333, 1.0, 0.166], ["Ga", 0.1667, 0.1667, 0.166], ["Ga", 0.3333, 0.5, 0.166], ["Ga", 0.5, 0.8333, 0.166], ["Ga", 0.5, 0.3333, 0.166], ["Ga", 0.6667, 0.6667, 0.166], ["Ga", 0.8333, 1.0, 0.166], ["Ga", 0.6667, 0.1667, 0.166], ["Ga", 0.8333, 0.5, 0.166], ["Ga", 0.0, 0.8333, 0.166], ["Ga", 1.0, 0.3333, 0.166], ["N", 0.0, 0.5, 0.1796], ["N", 0.1667, 0.8333, 0.1796], ["N", 0.0, 0.0, 0.1796], ["N", 0.1667, 0.3333, 0.1796], ["N", 0.3333, 0.6667, 0.1796], ["N", 0.3333, 0.1667, 0.1796], ["N", 0.5, 0.5, 0.1796], ["N", 0.6667, 0.8333, 0.1796], ["N", 0.5, 0.0, 0.1796], ["N", 0.6667, 0.3333, 0.1796], ["N", 0.8333, 0.6667, 0.1796], ["N", 0.8333, 0.1667, 0.1796], ["Ga", 0.0, 0.5, 0.2213], ["Ga", 0.1667, 0.8333, 0.2213], ["Ga", 0.0, 0.0, 0.2213], ["Ga", 0.1667, 0.3333, 0.2213], ["Ga", 0.3333, 0.6667, 0.2213], ["Ga", 0.3333, 0.1667, 0.2213], ["Ga", 0.5, 0.5, 0.2213], ["Ga", 0.6667, 0.8333, 0.2213], ["Ga", 0.5, 0.0, 0.2213], ["Ga", 0.6667, 0.3333, 0.2213], ["Ga", 0.8333, 0.6667, 0.2213], ["Ga", 0.8333, 0.1667, 0.2213], ["N", 0.1667, 0.6667, 0.2349], ["N", 0.3333, 1.0, 0.2349], ["N", 0.1667, 0.1667, 0.2349], ["N", 0.3333, 0.5, 0.2349], ["N", 0.5, 0.8333, 0.2349], ["N", 0.5, 0.3333, 0.2349], ["N", 0.6667, 0.6667, 0.2349], ["N", 0.8333, 1.0, 0.2349], ["N", 0.6667, 0.1667, 0.2349], ["N", 0.8333, 0.5, 0.2349], ["N", 0.0, 0.8333, 0.2349], ["N", 1.0, 0.3333, 0.2349], ["H", 0.3333, 1.0, 0.2566], ["H", 0.1667, 0.1667, 0.2566], ["H", 0.3333, 0.5, 0.2566], ["H", 0.5, 0.8333, 0.2566], ["H", 0.6667, 0.6667, 0.2566], ["H", 0.6667, 0.1667, 0.2566], ["H", 0.8333, 0.5, 0.2566], ["H", 0.0, 0.8333, 0.2566], ["H", 1.0, 0.3333, 0.2566], ["O", 0.8534, 0.656, 0.6375], ["Sc", 0.1668, 0.6566, 0.6591], ["Sr", 0.3345, 0.3292, 0.9281], ["O", 0.8519, 0.5898, 0.8402], ["O", 0.8244, 0.1813, 0.96], ["Sc", 0.4252, 0.7694, 0.8281], ["Sc", 0.0397, 0.1646, 0.7809], ["O", 0.8098, 0.641, 0.9126], ["O", 0.6918, 0.0642, 0.9053], ["O", 0.3436, 0.1647, 0.9593], ["Sc", 0.6104, 0.6638, 0.8691], ["Sc", 0.4877, 0.2723, 0.868], ["Sr", 0.4749, 0.4724, 0.7788], ["O", 0.684, 0.3142, 0.856], ["O", 0.3361, 0.6246, 0.7929], ["Sc", 0.9243, 0.7939, 0.825], ["Sc", 0.3375, 0.4898, 0.6625], ["O", 0.4954, 0.9934, 0.6361], ["Sc", 0.9913, 0.1753, 0.9448], ["O", 0.2556, 0.768, 0.8426], ["Sc", 0.8495, 0.5159, 0.9443], ["O", 0.5097, 0.1549, 0.6841], ["O", 0.0976, 0.9082, 0.8499], ["O", 0.3282, 0.6521, 0.636], ["O", 0.2872, 0.062, 0.7882], ["O", 0.0193, 0.6684, 0.6838], ["O", 0.162, 0.323, 0.6374], ["O", 0.1591, 0.4844, 0.6838], ["O", 0.1294, 0.1136, 0.7482], ["O", 0.0178, 0.7758, 0.7421], ["Sc", 0.208, 0.8379, 0.8806], ["O", 0.1104, 0.4572, 0.8392], ["O", 0.3338, 0.157, 0.6372], ["O", 0.9459, 0.4694, 0.797], ["O", 0.4915, 0.3846, 0.8257], ["O", 0.3991, 0.8876, 0.9018], ["O", 0.9845, 0.0144, 0.9629], ["Sc", 0.7984, 0.5107, 0.8819], ["O", 0.5922, 0.7388, 0.9063], ["Sc", 0.5282, 0.9681, 0.7169], ["Sc", 0.1592, 0.457, 0.7277], ["O", 0.1708, 0.9874, 0.683], ["O", 0.2014, 0.8626, 0.9596], ["O", 0.1643, 0.3278, 0.9608], ["Sc", 0.9889, 0.8229, 0.6632], ["O", 0.7396, 0.5716, 0.785], ["Sc", 0.5447, 0.0414, 0.8751], ["O", 0.511, 0.1784, 0.906], ["O", 0.844, 0.8401, 0.6845], ["O", 0.8511, 0.1342, 0.7947], ["Sc", 0.8328, 0.499, 0.664], ["Sc", 0.1094, 0.0819, 0.8749], ["O", 0.963, 0.9566, 0.7957], ["Sc", 0.9924, 0.319, 0.6623], ["Sc", 0.6617, 0.3151, 0.7192], ["Sc", 0.1347, 0.4586, 0.797], ["O", 0.3932, 0.0574, 0.8534], ["O", 0.0127, 0.5395, 0.9624], ["Sc", 0.0986, 0.9375, 0.7695], ["O", 0.2897, 0.2643, 0.8699], ["Sc", 0.6921, 0.4165, 0.8178], ["O", 0.0006, 0.1607, 0.681], ["O", 0.0406, 0.6412, 0.8795], ["Sc", 0.6664, 0.159, 0.6589], ["Sc", 0.5012, 0.8144, 0.6582], ["O", 0.6408, 0.1396, 0.7409], ["Sc", 0.8152, 0.2736, 0.7723], ["Sc", 0.2689, 0.9418, 0.8212], ["Sc", 0.3204, 0.3998, 0.8393], ["Sc", 0.3004, 0.2472, 0.7263], ["Sc", 0.3672, 0.7727, 0.7633], ["O", 0.8199, 0.3197, 0.6824], ["O", 0.3174, 0.4286, 0.7369], ["O", 0.0574, 0.1769, 0.9059], ["Sc", 0.3499, 0.0194, 0.9353], ["O", 0.6697, 0.8499, 0.6355], ["O", 0.6, 0.9384, 0.8446], ["O", 0.5294, 0.817, 0.7388], ["O", 0.6663, 0.3314, 0.6371], ["Sr", 0.6536, 0.6908, 0.7131], ["O", 0.9992, 0.4913, 0.6376], ["Sc", 0.3332, 0.994, 0.6613], ["O", 0.6522, 0.9863, 0.6821], ["O", 0.0353, 0.3336, 0.7596], ["Sr", 0.9404, 0.2808, 0.877], ["O", 0.3478, 0.9309, 0.7392], ["O", 0.6423, 0.2504, 0.7925], ["O", 0.8233, 0.3827, 0.9106], ["O", 0.4776, 0.4678, 0.6368], ["O", 0.7539, 0.7936, 0.8399], ["O", 0.6851, 0.3491, 0.9617], ["O", 0.8167, 0.6664, 0.9648], ["O", 0.3274, 0.3098, 0.6836], ["Sc", 0.0505, 0.6051, 0.838], ["Sr", 0.0049, 0.8503, 0.9365], ["Sc", 0.158, 0.1511, 0.6613], ["O", 0.5015, 0.5104, 0.9591], ["Sc", 0.473, 0.108, 0.7709], ["O", 0.8327, 0.1621, 0.6367], ["O", 0.9968, 0.9884, 0.6371], ["O", 0.4185, 0.9106, 0.7959], ["O", 0.0684, 0.7687, 0.7997], ["O", 0.586, 0.4785, 0.8816], ["Sc", 0.6813, 0.2087, 0.9334], ["Sc", 0.8284, 0.9847, 0.6634], ["Sc", 0.5669, 0.8876, 0.9268], ["O", 0.1915, 0.9845, 0.9041], ["O", 0.207, 0.3225, 0.8025], ["O", 0.479, 0.6569, 0.6816], ["O", 0.6624, 0.4593, 0.6893], ["O", 0.4348, 0.6069, 0.8477], ["O", 0.6492, 0.8235, 0.9596], ["Sc", 0.9167, 0.5988, 0.7689], ["O", 0.172, 0.8265, 0.6368], ["O", 0.9574, 0.0948, 0.8518], ["Sc", 0.7968, 0.9898, 0.8275], ["O", 0.8257, 0.4273, 0.7431], ["Sc", 0.5034, 0.3319, 0.6615], ["Sc", 0.1673, 0.7874, 0.7175], ["Sc", 0.6598, 0.6626, 0.9394], ["O", 0.1858, 0.6395, 0.7406], ["O", 0.3305, 0.8271, 0.6833], ["O", 0.5176, 0.0125, 0.9567], ["O", 0.4785, 0.2753, 0.7431]]}, "definitions": "The barrier for holes is the channel's valence edge less the insulator's, and that for electrons is the insulator's conduction edge less the channel's. By our own rule, the glass's valence edge passes over one filled level for every 20 anions, which in oxides usually puts it 0.2 to 0.7 eV under the highest, and with nitrogen can put it further. Its conduction edge passes over up to as many empty levels that are spread over fewer than ten atoms.", "run_times": ["r²SCAN and HSE06 on the channel's crystal (4 atoms): 11 s on 16 vCPUs (Intel Xeon).", "melt, quench and vibrations of the glass with PET-MAD, 6 runs (103 atoms): 1,212 to 1,484 s each on 4 vCPUs (Intel Xeon).", "r²SCAN relaxation of the glass in the DFT code, 6 runs (103 atoms): 167 to 566 s each on 16 vCPUs (AMD EPYC, Intel Xeon).", "levels of the glass in the DFT code, once with HSE06 and twice with dielectric-dependent PBE0, 6 runs (103 atoms): 235 to 528 s each on 16 vCPUs (AMD EPYC, Intel Xeon).", "melt and quench of the insulator on the channel with PET-MAD, 10 runs (292 atoms): 839 to 3,001 s each on 16 vCPUs (AMD EPYC, Intel Xeon).", "r²SCAN relaxation of the stack in the DFT code, 10 runs (382 atoms): 381 to 1,283 s each on 16 vCPUs (AMD EPYC, Intel Xeon)."]}